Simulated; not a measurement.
{"step": "AlCl3* → AlCl2* + Cl*", "face": "θ-CuAl₂(101)", "about": "Part of a network of reactions for the thermal atomic layer deposition of CuAl2 on itself. The slab was cut from the crystal at rev-vdW-DF2's lattice (a = 6.044, c = 4.870 Å), and is 6.3 Å thick, with its lowest 42% of atoms held and Al and Cu outermost. In rev-vdW-DF2 its surface energy is 20% above that of the lowest face that was tried, (001), at chemical potentials midway between those of the film's equilibria with its two neighbouring solids. In rev-vdW-DF2's tests of this slab with Cl, CO and an adatom, a finer k-mesh than the energies' moved an energy of adsorption by up to 0.03 eV (2.5%), a wider cell (where the site was the same) by 0.01 eV (1.1%), and more held layers by 0.11 eV (10.4%), where the percentages are of those energies' mean size. By rev-vdW-DF2's static energies this ending would take up more Al even at the film's Al-poor limit, so a lone fragment here binds to a face that would probably be partly covered. The film is taken to be this form of the crystal, though it may grow in another, or be amorphous.", "method": "Plane-wave PAW DFT in our DFT code. rev-vdW-DF2 made the structures and vibrations, from starts that learned potentials proposed, and r²SCAN+rVV10, optB88-vdW and RPBE are single points on those structures. optB88-vdW is close kin to rev-vdW-DF2, so their agreement shows little, and RPBE has no dispersion, so it binds large fragments too weakly. A star marks what is adsorbed. Each fragment is alone in its cell on a clean face, where a film that grows is crowded and rough. Energies are electronic, with no zero-point energy unless they say so. The slab is Al48Cu24, with its lowest 30 atoms held, in a cell of 1.41 nm² by 22.5 Å, with a dipole correction. Its k-mesh is 2×2 shifted for structures and 3×3 shifted for energies, which are extrapolated from a Gaussian smearing of 0.2 eV. Each energy had a search for lower electronic states. rev-vdW-DF2's also tested for a magnet, and the other methods have spin only where it found one. Wavenumbers are with the slab held still, so by the reduced mass the stretch of a bond to one of its atoms is too low, by up to about half where that atom is much the lighter. Reactants and products are each at their lowest found, and apart, from runs that aren't among those timed here. For a metal complex that any cycle doses, a whole silane, H2, O2, O3 and N2O, that is only among the forms in which it lands from the gas. Free molecules and solids were relaxed in rev-vdW-DF2 too, in cells and meshes of their own, and each method has one cutoff for them and the slab. Atoms count as bonded within 1.22 times the sum of their covalent radii plus 0.1 Å, and hollows of different stacking aren't told apart.", "search": "The learned potential PET-MAD began 18 scans and 40 guesses with the bonds half made, and refined the lowest, which it also tried at 24 other places. Another learned potential climbed from 32 copies of the lowest tops. DFT tried 3 of the lowest paths, and a lower one may exist. Moves between sites and conformers are taken to be faster than the step. One calculator jumped between all these structures, which is the likely cause of any warning on its trajectory's energy.", "known_errors": ["Against 15 barriers of small molecules on Ru, Rh, Ir and NiAl, derived from measurements (three are those of functionals that match molecular beams, one of them RPBE), the mean absolute error was 0.41 eV (46% of the mean size) in rev-vdW-DF2, 0.50 (55%) in r²SCAN+rVV10, 0.35 (39%) in optB88-vdW and 0.16 (18%) in RPBE. On average rev-vdW-DF2 put the 7 from the gas 0.56 eV (77%) too low, the 5 splittings on the surface 0.29 eV (31%) too low and the 3 recombinations 0.28 eV (22%) too high. In rev-vdW-DF2, 29 differences between them of over 0.2 eV (0.87 on average) were 58% off, and 86% had the right sign. So rev-vdW-DF2 missed our pass mark (0.2 eV and 25%, with differences under 50% off and 85% right in sign). RPBE met it. Trends between faces are barely tested. No measured case had a halogen, a precursor or a large ligand, or was on Mo or a silicide.", "In all 26 whole reactions that were checked against tabulated enthalpies (of metal halides, carbonyls and RuO₄), all four methods put the way from the gaseous precursor to the film too far uphill, by a mean 1.6 to 1.9 eV a molecule (47% to 57% of the mean size). Their spread doesn't show this error, and how it's shared among the steps is unknown.", "A random 162 steps were searched again on PET-MAD alone, about three times as hard and from another seed. In rev-vdW-DF2 its top was over 0.1 eV lower (about 14% of a typical barrier) in 24, and that much higher in 11. Only 10 of the lower ones were converged saddles that lead to the products, and those were at most 0.5 eV lower.", "As a test of the program alone, VASP made r²SCAN+rVV10 single points on the same structures for 1099 steps of smaller fragments without spin. Its barriers differed from our DFT code's by a mean 0.004 eV (0.6% of their mean size), and by at most 0.03."], "outcome": "The top is a saddle that was converged on DFT's forces, with a negative curvature along its mode. DFT relaxations from its two sides gave the structures before and after it. Those could stop at 0.05 eV/Å, so either may be a shelf and no true minimum.", "top_above_the_reactants_eV": {"rev-vdW-DF2": 0.07, "r²SCAN+rVV10": 0.05, "optB88-vdW": 0.06, "RPBE": 0.05, "range": "0.02 eV, of values near zero (0.02 eV without RPBE)"}, "top_above_the_free_molecule_eV": {"rev-vdW-DF2": -1.49, "r²SCAN+rVV10": -1.73, "optB88-vdW": -1.55, "RPBE": -0.73, "range": "1.00 eV, 73% of their mean size (0.24 eV without RPBE)", "signs": "agree"}, "reaction_energy_eV": {"rev-vdW-DF2": 0.02, "r²SCAN+rVV10": 0.01, "optB88-vdW": 0.06, "RPBE": 0.02, "range": "0.05 eV, of values near zero (0.05 eV without RPBE)", "signs": "too near zero to tell"}, "rates": {"about": "By transition-state theory, at kT/h over the highest in free energy of the top and the two sides, with no tunnelling, diffusion or count of equivalent paths. Where two fragments meet, a constant is per site, and is to be multiplied by both coverages. The adsorbate's atoms vibrate harmonically on a rigid slab, with imaginary modes and those under 50 cm⁻¹ raised to that, which understates the entropy of what is loosely bound.", "°C": [200, 300, 400], "forward": {"rev-vdW-DF2_zero_point_change_to_the_top_eV": -0.01, "rev-vdW-DF2_prefactor_over_the_top_at_300_°C_per_s": "5.4e+12", "log10_rate_constant_per_s": {"rev-vdW-DF2": [12.1, 12.2, 12.3], "r²SCAN+rVV10": [12.3, 12.4, 12.4], "optB88-vdW": [12.1, 12.3, 12.3], "RPBE": [12.3, 12.4, 12.4], "range": [0.2, 0.2, 0.1], "range_without_RPBE": [0.2, 0.2, 0.1]}}, "backward": {"rev-vdW-DF2_zero_point_change_to_the_top_eV": 0.0, "rev-vdW-DF2_prefactor_over_the_top_at_300_°C_per_s": "3.5e+12", "log10_rate_constant_per_s": {"rev-vdW-DF2": [12.1, 12.1, 12.2], "r²SCAN+rVV10": [12.1, 12.2, 12.3], "optB88-vdW": [12.6, 12.6, 12.6], "RPBE": [12.2, 12.2, 12.3], "range": [0.5, 0.5, 0.4], "range_without_RPBE": [0.5, 0.5, 0.4]}}, "from_the_gas": {"about": "Of an ideal gas that is trapped at every collision, and then either leaves or takes this step, on 15 sites a nm².", "collisions_per_site_and_s_at_10_Pa": [7000.0, 6400.0, 5900.0], "log10_chance_per_collision": {"rev-vdW-DF2": [0.0, 0.0, 0.0], "r²SCAN+rVV10": [0.0, 0.0, 0.0], "optB88-vdW": [0.0, 0.0, 0.0], "RPBE": [0.0, 0.0, 0.0], "range": [0.0, 0.0, 0.0], "range_without_RPBE": [0.0, 0.0, 0.0]}}}, "in_rev-vdW-DF2": {"apart": {"AlCl3*": "Al to 1 Al and 1 Cu; Cl to 1 Al", "AlCl2*": "Al to 1 Al and 1 Cu; Cl to 1 Al", "Cl*": "Cl to 1 Al and 1 Cu"}, "along_the_path": {"before": {"eV_against_the_top_on_the_structures_mesh": -0.08, "parting_Al1–Cl4_Å": 2.42, "bonded": "Al to 1 Al and 1 Cu; Cl to 1 Al"}, "top": {"eV_against_the_top_on_the_structures_mesh": 0.0, "parting_Al1–Cl4_Å": 3.07, "bonded": "Al to 1 Al and 1 Cu; Cl to 1 Al"}, "after": {"eV_against_the_top_on_the_structures_mesh": -0.08, "parting_Al1–Cl4_Å": 3.98, "bonded": "Al to 1 Al and 1 Cu; Cl to 1 Al and 1 Cu"}}, "at_the_top": {"bonds_to_the_slab_Å": {"Al1–Cu(s)": [2.34], "Al1–Al(s)": [3.08], "Cl4–Al(s)": [2.18]}, "own_bonds_Å": {"Al1–Cl2": 2.12, "Al1–Cl3": 2.13}, "bader_charge_e": -0.4, "bader_charges_e": {"Al1": 2.03, "Cl2": -0.81, "Cl3": -0.81, "Cl4": -0.81}, "work_function_eV": {"clean": 4.6, "with_it": 5.25}, "d_band_centre_of_the_bonded_atoms_when_clean_eV": -3.3, "largest_move_of_a_slab_atom_Å": 0.14, "wavenumbers_cm-1": "78i 16 36 39 63 85 92 117 213 289 452 529", "structure_Å": "Al1 0.00 0.00 1.94; Cl2 -1.43 -1.07 3.09; Cl3 1.30 1.33 2.98; Cl4 2.07 -2.27 1.99; Cu(s) -0.08 -0.15 -0.39; Al(s) -1.46 1.88 -0.01; Al(s) 1.57 -1.87 -0.10"}}, "run_times": ["a search for a fragment's poses with the learned potential PET-MAD (76 atoms): 786 s on 16 vCPUs (Intel Xeon).", "a search for a step's saddles with the learned potential PET-MAD (76 atoms): 809 s on 16 vCPUs (Intel Xeon).", "rev-vdW-DF2 search for a saddle and its ends in our DFT code, with the learned potential PET-MAD choosing the steps, 2 runs (76 atoms): 262 to 273 s each on 16 vCPUs (AMD EPYC).", "rev-vdW-DF2 relaxation of a slab in our DFT code (72 atoms): 53 s on 16 vCPUs (Intel Xeon).", "rev-vdW-DF2 single point on a slab in our DFT code, with a search for lower electronic states, 3 runs (72 to 76 atoms): 18 to 276 s each on 16 vCPUs (AMD EPYC, Intel Xeon).", "r²SCAN+rVV10 single point on a slab in our DFT code, with a search for lower electronic states, 2 runs (72 to 76 atoms): 100 to 152 s each on 16 vCPUs (AMD EPYC, Intel Xeon).", "optB88-vdW single point on a slab in our DFT code, with a search for lower electronic states, 2 runs (72 to 76 atoms): 28 to 43 s each on 16 vCPUs (AMD EPYC, Intel Xeon).", "RPBE single point on a slab in our DFT code, with a search for lower electronic states, 2 runs (72 to 76 atoms): 21 s each on 16 vCPUs (AMD EPYC).", "searches for saddles and their ends with a learned potential, and not DFT (76 atoms): 17 s on one shared H100.", "rev-vdW-DF2 force constants of an adsorbate by finite differences in our DFT code (76 atoms): 227 s on 16 vCPUs (AMD EPYC)."]}